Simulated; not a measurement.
{"material": "amorphous Al₉₅Ta₅ oxide", "nominal_atomic_percent": {"Al": 37.25, "O": 60.78, "Ta": 1.96}, "how_its_cells_were_made": "The learned potential PET-MAD-S 1.6 cooled 6 melts of about 102 atoms (starting temperature 3200 to 3500 K) at 69 to 78 K/ps, with its pressure corrected to DFT's, to 45% of their starting temperature, and then to 300 K in a few ps. VASP, in r²SCAN+rVV10 without spin, then relaxed each glass's atoms and volume at 0 K. Springs kept the hot anions from pairing. So fast a quench leaves more disorder than a real glass has, and the composition may really crystallise or unmix.", "cell": "Number 3 of 6. One cell's values scatter about the glass's.", "atoms_in_the_cell": {"Al": 38, "O": 62, "Ta": 2}, "structure": {"method": "A learned potential's quench, last relaxed in r²SCAN+rVV10 by our DFT code.", "cubic_cell_side_angstrom": 10.339, "positions_angstrom": {"Al": [[6.33, 8.54, 1.8], [6.7, 6.62, 4.23], [1.01, 2.91, 5.03], [2.32, 4.42, 7.5], [6.08, 5.28, 0.94], [0.97, 5.99, 4.93], [8.83, 9.5, 8.4], [9.99, 8.19, 4.16], [1.99, 8.96, 5.94], [1.37, 8.83, 1.53], [8.62, 3.93, 1.04], [1.43, 4.78, 0.24], [7.45, 1.74, 9.31], [3.64, 6.75, 0.94], [7.23, 0.46, 3.64], [1.93, 10.09, 8.98], [1.84, 0.39, 3.51], [5.0, 4.76, 8.29], [8.85, 10.11, 1.0], [3.83, 2.28, 5.24], [10.14, 1.93, 7.74], [4.64, 10.11, 4.6], [10.08, 4.97, 7.58], [5.95, 2.53, 1.49], [9.03, 4.82, 4.21], [6.37, 3.44, 3.97], [4.71, 0.61, 7.86], [2.19, 7.41, 8.88], [3.47, 7.42, 3.77], [7.69, 3.28, 6.67], [7.43, 5.88, 7.31], [9.73, 2.0, 2.9], [7.38, 8.78, 6.0], [0.67, 2.1, 0.21], [3.69, 2.5, 9.8], [9.79, 0.4, 5.5], [4.05, 5.27, 5.2], [4.16, 0.03, 1.49]], "O": [[1.09, 5.54, 6.62], [7.86, 5.48, 0.72], [0.67, 1.01, 9.14], [9.69, 6.47, 3.98], [9.82, 8.63, 1.05], [4.75, 3.7, 4.74], [4.96, 6.55, 4.3], [2.79, 5.32, 1.15], [5.16, 9.31, 0.39], [8.83, 5.86, 8.53], [7.31, 8.9, 7.77], [10.11, 2.14, 5.96], [8.78, 4.72, 6.31], [3.46, 8.79, 4.95], [2.81, 7.8, 2.16], [6.45, 4.35, 7.3], [5.3, 4.35, 10.02], [6.08, 6.46, 8.44], [2.64, 5.95, 4.36], [5.9, 1.56, 8.64], [0.38, 4.36, 4.41], [0.17, 6.14, 0.64], [7.25, 7.73, 3.07], [1.02, 1.99, 3.5], [3.48, 1.07, 3.96], [0.98, 7.75, 5.27], [4.47, 0.92, 6.16], [1.74, 5.67, 8.96], [5.94, 4.1, 2.24], [10.18, 3.65, 0.31], [3.87, 7.26, 9.54], [0.66, 3.5, 8.01], [1.82, 8.72, 10.12], [3.65, 3.49, 8.35], [9.55, 0.23, 7.26], [8.47, 2.54, 8.11], [3.85, 5.44, 6.94], [7.28, 4.99, 4.19], [9.8, 8.14, 8.85], [3.31, 0.85, 8.95], [2.08, 8.81, 7.69], [0.68, 9.27, 3.14], [8.96, 9.09, 5.26], [7.22, 2.51, 5.24], [4.97, 9.52, 2.86], [1.26, 0.1, 5.32], [4.57, 1.68, 0.86], [8.33, 0.25, 9.71], [2.48, 3.18, 5.9], [6.42, 9.88, 4.98], [7.45, 10.06, 2.01], [6.24, 1.81, 3.08], [7.47, 2.62, 0.51], [8.9, 3.55, 2.76], [8.93, 0.87, 3.95], [4.84, 9.2, 7.9], [2.39, 0.06, 1.74], [7.17, 7.03, 5.92], [5.36, 6.84, 1.33], [2.17, 2.96, 0.22], [9.95, 1.18, 1.35], [7.34, 8.07, 0.1]], "Ta": [[5.67, 8.19, 9.18], [9.09, 7.04, 10.25]]}}, "density": {"method": "The volume that VASP's r²SCAN+rVV10 gave after the learned potential's quench.", "known_error": "It was 4% from the measured density (root mean square) in 45 oxide glasses and dense films.", "g_per_cm3": 3.57}, "thermal_conductivity": {"method": "Calculated by the harmonic theory of Allen and Feldman, in r²SCAN+rVV10 without spin, by our plane-wave PAW DFT code. That relaxed the cell's atoms again at its volume, to 0.003 eV/Å, and found its force constants by perturbation theory, at 500 eV and Γ. They were interpolated to 4×4×4 wavevectors, with the long-ranged forces of the Born charges. A mode's diffusivity sums its couplings to the others by the heat flux, and we gave that sum's delta function a Gaussian's standard deviation of 1.5 meV, which is four spacings of the lower half of the modes. The modes have Bose–Einstein statistics, and the structure is frozen at every temperature. Anharmonicity, the long free paths of sound waves, any electrons' heat and a film's interfaces are left out.", "known_error": "It usually reads low, and it failed its check on films. For about 55 bulk oxide glasses at room temperature, it gave a median 0.8 of the measured value, and 0.65 to 1.1 for eight in ten. About a quarter of those were measured as diffusivities, which we multiplied by our own heat capacities. For 19 oxide and nitride films the median was 0.8 too, but that range was 0.5 to 1.6, and it predicted the changes between one laboratory's films no better than assuming none. In–Zn and In–Ga–Zn oxides read 0.45 to 0.75, and no oxide of Hf or Zr could be checked. Other temperatures are nearly unchecked, and the cold values can be much lower still, as Si₃N₄'s was at 100 K.", "at_300_k_w_per_m_k": 1.45, "along_x_y_and_z_at_300_k_w_per_m_k": [1.52, 1.45, 1.38], "by_temperature_w_per_m_k": {"100 K": 0.547, "150 K": 0.878, "200 K": 1.13, "250 K": 1.31, "300 K": 1.45, "400 K": 1.63, "500 K": 1.73, "600 K": 1.79}}, "dielectric_response": {"method": "Perturbation theory in r²SCAN+rVV10 by our DFT code, on a shifted 2×2×2 mesh, with the ions' part from the harmonic modes at Γ. One soft mode can dominate that part in a cell.", "known_error": "These weren't themselves checked against measurements. In 356 oxide cells both constants were a median 2% above those of a method in VASP, whose static constant erred by about 25% against measured oxides. That one was 1.6 to 1.8 times too high for five of nine films with much La or Zr, and only 0.4 to 0.6 of the four highest measured constants, those of Nb₂O₅, SrTa₂O₆, LaLuO₃ and a bismuth borate.", "electronic_dielectric_constant": 2.94, "static_dielectric_constant": 9.92, "mean_born_charges_e": {"Al": 2.8, "O": -1.88, "Ta": 5.18}}, "run_times": ["r²SCAN+rVV10 relaxation, perturbation theory with a field and Allen–Feldman sums in our DFT code (102 atoms): 374 s on 16 vCPUs (AMD EPYC)."]}